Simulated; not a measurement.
{"formula": "NiCu", "space_group": "I4_1/amd", "property": "plasma frequency and Fermi velocity", "method": {"name": "r²SCAN", "program": "The DFT code and BoltzTraP2 26.3.1", "known_error": "In our tests on 28 metals, its plasma frequencies missed the measured ones by 13% in the median and were mostly too high, most of all in the magnets Fe and FeSn, at 1.7 and 2.6 times the measured."}, "notes": ["BoltzTraP2 interpolated the bands from 990 irreducible k-points. The sums over the Fermi surface are at 300 K, without spin–orbit coupling. The plasma frequency is Drude's, unscreened. All electrons are taken to have one mean free path λ, which isn't calculated. Correlations that make electrons heavier are left out.", "These are the figures of the magnetic order that is given, and can change much with that order.", "The remaining notes are on the crystal's structure and ground state.", "r²SCAN can give a metal moments that are too large, or that the real one lacks, and can choose the wrong order."], "caution": "The crystal's structure or ground state is in some doubt; see the notes after the results.", "structure": {"origin_choice": 2, "cell": {"a": 3.544, "c": 6.956}, "sites": [["Ni", "4a", 0, 0.75, 0.125], ["Cu", "4b", 0, 0.25, 0.375]], "relaxed_in": "r²SCAN", "starting_structure": "a calculated one from the Alexandria database"}, "values": {"plasma_frequency_eV": 5.8, "rms_fermi_velocity_1e5_m_per_s": 3.53, "resistivity_times_mean_free_path_1e-16_ohm_m2": 8.1, "lowest_plasma_frequency_eV": 5.75, "highest_plasma_frequency_eV": 5.83, "resistivity_times_mean_free_path_along_best_axis_1e-16_ohm_m2": 7.51, "resistivity_times_mean_free_path_along_worst_axis_1e-16_ohm_m2": 9.61, "spin_polarisation_of_current_percent": 65}, "ground_state": {"method": "r²SCAN", "program": "dft", "energy_above_hull_meV_per_atom": 62, "magnetic_order": "ferromagnetic", "kind_of_order_is_decided_in_this_method": false}, "notes_on_the_results": {"notes": ["The plasma frequency is 5.83 eV in the ab plane and 5.75 along c, with a root mean square of 5.80.", "The resistivity times λ is 7.51 × 10⁻¹⁶ Ω m² in the ab plane and 9.61 along c, with a harmonic mean of 8.10.", "The mean plasma frequency is 5.26 eV for the majority spin and 2.44 eV for the minority spin, which add in squares. In these sums the two spins have 0.17 and 0.96 states per eV and atom, with root-mean-square velocities of 8.25 and 1.61 × 10⁵ m/s. With one relaxation time, the current's spin polarisation is 65%, in favour of the majority spin.", "The remaining notes are on the crystal's structure and ground state.", "Another structure of this formula, one from the Materials Project in space group R-3m, lies 23 meV per atom below the crystal.", "The magnetic order is undecided, since the lowest states are too close to rank with confidence."]}, "run_times": {"this_property": ["r²SCAN single point with band energies (4 atoms, 4,800 k-points, bands at 153 k-points, spin-polarised): 35 s on 4 vCPUs (AMD EPYC).", "r²SCAN single point with band energies, 5 runs (4 atoms, 4,800 k-points, spin-polarised): from 11 s (bands at 320 k-points) to 17 s (bands at 495 k-points) on 16 vCPUs (AMD EPYC), summing to 72 s.", "BoltzTraP2, band interpolation and Boltzmann transport, 3 runs (4 atoms, 11 bands): from 24 s (399 irreducible k-points) to 27 s (153 irreducible k-points) on 4 vCPUs (AMD EPYC), summing to 77 s.", "Together these used 27 vCPU-minutes."]}}